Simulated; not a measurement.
{"material": "amorphous SiO₂/largely crystalline HfO₂ with an oxide layer of 75% Ce and 25% Dy", "family": "dipole layers between amorphous silica and largely crystalline hafnia", "design": {"dopant": "Ce", "codopant": "Dy", "share": 25}, "added_cations_1e14_per_cm2": {"Ce": 5.44, "Dy": 1.81}, "method": "Learned potentials made this structure. NEP89 quenched the two films, and PET-MAD relaxed them, and then, with every mass set to 25 u, melted the middle of the stack at 5000 K, held it at 3200 K for 4.5 ps, cooled it to 1400 K in 9 ps and then to 100 K, and relaxed it. r²SCAN in our DFT code at 500 eV (PAW, Γ point, dipole correction) then relaxed it for up to 12 steps, towards 0.12 eV/Å. Atoms tagged 0 stayed where the potentials put them, and those tagged 2 moved as one body. The undoped stacks' and crystalline oxides' values were calculated beforehand in our DFT code, with the same PAW files. A threshold shift is the vacuum step of a blank, which is the same stack with a layer of HfO₂, less this stack's. The learned potential is poor for open 4f shells, so it melted Y in place of Dy, and only the DFT relaxation tells the two apart. There Dy is trivalent, with its 4f electrons held in the core, so their levels are left out of the gap.", "check_against_measurements": "This method missed its check: for six elements, differences between mean shifts were 0.32 V off, where 0.25 was allowed and predicting no change gives 0.44. That supports a large change's direction, and not its size. The other quantities are unchecked. No measured shift was compared for Ce. Measured with Dy alone, in other stacks: about −0.25 V from a 1 nm cap, of which an unknown share reached the interface (Van Elshocht et al., Journal of Vacuum Science and Technology B 27, 209, 2009).", "limits": "There is no silicon channel, gate metal or fixed charge, and the layer was put at the interface by hand. The potentials have no explicit long-range electrostatics. PET-MAD's energies favour large dipoles more than r²SCAN's do, so it probably exaggerates differences between layers. The slab's free faces can set its gap. The melt's height is fixed by an assumed volume for each oxide, which the added thickness mostly repeats.", "note": "This is one small glass. Its step scatters from glass to glass by 0.6 to 1.2 V, depending on the layer, so only the mean of many is a prediction. A state's shares are as our DFT code divides it among the atoms, and another division would give other shares.", "caution": "Some of these results are doubtful; see the notes after them.", "zero_of_the_shifts": "The blank only adds HfO₂ to HfO₂, which should shift nothing, yet its vacuum step lies 0.26 ± 0.05 V from that of the stack with no layer, for an unknown cause. So the zero of these shifts is unsure by about that much, and those from the blank were mostly more negative than the measured ones.", "threshold_shift_of_all_cells_V": {"mean": -0.391, "standard_error": 0.057, "cells": 126, "mean_from_the_stack_with_no_layer": -0.13}, "r2SCAN": {"vacuum_step_hafnia_less_silica_eV": 0.057, "slab_gap_eV": 0.731, "highest_filled_state_shares": {"O": 0.96, "Si": 0.0, "Hf": 0.04, "Ce": 0.0, "Dy": 0.0}, "lowest_empty_state_shares": {"O": 0.04, "Si": 0.0, "Hf": 0.0, "Ce": 0.96, "Dy": 0.0}, "threshold_shift_V": -1.452, "largest_force_left_eV_per_angstrom": 0.091, "dopants": {"Ce": {"effective_coordination_number": 4.59, "oxygen_bond_angstrom": 2.208, "share_of_its_oxygens_on_Si": 0.29, "share_of_its_oxygens_on_Hf": 0.58}, "Dy": {"effective_coordination_number": 6.71, "oxygen_bond_angstrom": 2.351, "share_of_its_oxygens_on_Si": 0.5, "share_of_its_oxygens_on_Hf": 0.5}}, "Si_O_Si_bridges": 41, "oxygens_on_one_Si": 15, "O_O_bonds": 0}, "structure_from_the_learned_potentials": {"cell_angstrom": [10.5, 10.5, 29.0], "elements": "O O Si O Si O O O O O Si Si O O O O O O O Si O O Si O O O O O Si O O O O Si O Si O Si O O Si O O O Si O O O Si O Si Si Si Si Si O O O O O O O O O Si Si Si Si O Si O Si O O O Hf O O O O O O O Hf Hf O O O O O Hf Hf O O O O O O Hf Hf O O Hf O Hf O O Hf Hf O Hf Hf O O Hf O Hf O O Hf O O O O O O Hf O Hf O O Hf O O O Hf O Hf Hf O O Hf Hf O Ce O O O O O O Dy Ce Ce O O Ce Ce Dy Ce O O O O O O O", "tags": "11101100100001111100010011001010101110101001101101000000001100000111111121221212111222211121221111211111122112211222122221212222112211121122211211111111111111111111111", "positions_angstrom": [[0.543, 3.551, 11.585], [10.178, 4.08, 9.14], [1.155, 0.76, 8.965], [2.556, 7.418, 8.508], [5.256, 4.948, 16.687], [10.287, 0.388, 12.732], [2.048, 0.667, 7.681], [3.734, 3.728, 5.747], [1.346, 9.715, 9.62], [0.396, 8.59, 7.463], [4.088, 7.032, 8.157], [5.14, 9.681, 6.628], [4.251, 5.845, 7.07], [6.078, 8.683, 15.149], [4.174, 2.553, 13.86], [9.659, 2.262, 14.464], [0.241, 7.422, 9.792], [6.185, 3.615, 16.616], [7.866, 5.01, 7.358], [4.957, 4.532, 6.432], [5.914, 10.472, 7.83], [8.038, 0.07, 9.33], [1.022, 4.642, 8.321], [4.654, 8.32, 7.368], [3.542, 5.156, 13.247], [6.491, 8.673, 9.914], [7.579, 8.41, 7.659], [7.849, 2.363, 8.098], [8.851, 6.183, 16.222], [9.134, 9.117, 5.586], [7.027, 10.273, 12.756], [1.551, 3.405, 7.409], [6.999, 4.303, 9.718], [1.189, 8.236, 8.811], [3.788, 4.307, 16.556], [10.314, 6.818, 11.253], [6.704, 6.306, 11.402], [7.139, 3.821, 8.178], [1.27, 6.76, 12.01], [9.204, 5.132, 5.215], [9.588, 3.855, 10.791], [6.347, 9.361, 5.553], [3.873, 10.435, 5.955], [2.094, 4.603, 9.576], [4.144, 3.742, 12.761], [7.524, 7.031, 5.472], [4.786, 6.787, 9.61], [10.178, 1.039, 8.424], [2.306, 0.413, 6.097], [1.704, 1.854, 9.987], [7.704, 5.474, 5.81], [7.001, 9.549, 8.653], [0.225, 5.644, 5.603], [2.143, 3.384, 5.867], [7.676, 8.526, 6.033], [5.615, 3.677, 7.648], [6.231, 4.824, 5.403], [2.024, 1.841, 5.364], [5.152, 8.262, 12.076], [8.598, 9.81, 15.019], [0.423, 7.21, 5.147], [0.58, 5.734, 7.196], [1.295, 9.807, 5.431], [1.266, 4.502, 5.038], [0.193, 8.676, 5.872], [5.724, 7.518, 10.764], [6.871, 4.641, 11.306], [8.776, 1.483, 9.094], [8.177, 3.872, 11.938], [1.874, 3.346, 10.654], [8.599, 4.672, 15.806], [4.898, 7.622, 15.606], [9.365, 6.947, 22.127], [1.999, 2.679, 15.689], [7.616, 9.7, 23.901], [5.868, 8.411, 23.521], [10.012, 3.744, 17.882], [2.37, 4.427, 21.937], [2.393, 8.404, 19.157], [4.119, 2.017, 23.96], [7.638, 0.447, 20.282], [7.556, 9.389, 18.274], [4.306, 3.119, 19.602], [9.372, 3.168, 23.525], [0.617, 0.583, 22.427], [5.873, 4.419, 21.94], [0.621, 2.017, 23.954], [1.595, 8.111, 16.615], [1.022, 3.101, 19.952], [8.275, 1.317, 17.026], [9.366, 8.412, 23.52], [10.389, 8.825, 15.713], [4.113, 9.701, 23.895], [7.617, 7.259, 23.948], [4.113, 0.509, 20.3], [10.211, 6.412, 17.126], [2.694, 1.408, 17.948], [4.327, 5.794, 20.358], [7.617, 5.828, 22.421], [8.173, 3.24, 17.198], [7.415, 5.846, 20.281], [10.418, 9.332, 17.901], [7.431, 7.4, 19.011], [5.467, 0.419, 17.68], [0.658, 7.384, 18.645], [4.114, 7.261, 23.947], [4.117, 4.456, 23.893], [2.683, 1.999, 19.832], [9.409, 10.007, 19.65], [0.613, 9.702, 23.892], [4.116, 5.83, 22.421], [7.097, 10.354, 16.455], [7.664, 3.535, 19.144], [7.621, 2.015, 23.962], [4.118, 0.583, 22.433], [0.619, 4.458, 23.888], [3.868, 7.055, 18.9], [5.871, 9.67, 21.942], [2.368, 6.95, 22.123], [5.872, 3.165, 23.528], [2.37, 1.697, 22.139], [6.252, 1.035, 15.007], [5.867, 6.943, 22.131], [0.254, 5.827, 20.062], [2.365, 9.673, 21.937], [9.37, 4.422, 21.938], [2.37, 3.169, 23.523], [5.87, 1.694, 22.146], [5.852, 10.243, 19.572], [5.61, 3.97, 12.063], [9.368, 1.698, 22.141], [7.619, 0.58, 22.434], [0.963, 8.343, 14.037], [9.283, 7.978, 19.661], [5.445, 5.617, 18.17], [2.366, 8.413, 23.516], [2.246, 5.986, 18.224], [5.803, 4.373, 19.859], [0.616, 5.832, 22.415], [7.622, 4.456, 23.896], [9.361, 9.673, 21.941], [9.879, 4.084, 19.874], [2.269, 6.575, 13.79], [0.618, 7.262, 23.943], [0.968, 9.354, 12.129], [9.495, 5.518, 11.0], [3.745, 7.82, 14.482], [5.499, 6.101, 15.566], [5.578, 8.236, 19.49], [0.527, 0.445, 20.25], [3.62, 0.149, 15.352], [4.401, 2.108, 16.11], [4.709, 10.15, 13.584], [2.501, 9.864, 17.254], [2.636, 0.003, 12.754], [9.004, 7.239, 14.997], [1.487, 4.482, 16.835], [1.314, 1.564, 14.169], [7.745, 8.298, 13.444], [8.217, 1.38, 13.464], [1.308, 5.481, 15.033], [3.165, 3.194, 11.569], [9.078, 2.235, 10.482], [7.685, 6.694, 17.23], [0.88, 0.063, 15.644], [9.448, 7.986, 11.999], [4.33, 7.978, 17.073]]}, "structure_after_r2SCAN": {"cell_angstrom": [10.5, 10.5, 29.0], "elements": "O O Si O Si O O O O O Si Si O O O O O O O Si O O Si O O O O O Si O O O O Si O Si O Si O O Si O O O Si O O O Si O Si Si Si Si Si O O O O O O O O O Si Si Si Si O Si O Si O O O Hf O O O O O O O Hf Hf O O O O O Hf Hf O O O O O O Hf Hf O O Hf O Hf O O Hf Hf O Hf Hf O O Hf O Hf O O Hf O O O O O O Hf O Hf O O Hf O O O Hf O Hf Hf O O Hf Hf O Ce O O O O O O Dy Ce Ce O O Ce Ce Dy Ce O O O O O O O", "tags": "11101100100001111100010011001010101110101001101101000000001100000111111121221212111222211121221111211111122112211222122221212222112211121122211211111111111111111111111", "positions_angstrom": [[0.69, 3.489, 11.571], [10.183, 4.18, 9.188], [1.171, 0.751, 8.97], [2.556, 7.418, 8.508], [5.254, 5.422, 16.434], [10.242, 0.69, 12.612], [2.048, 0.667, 7.681], [3.734, 3.728, 5.747], [1.338, 9.704, 9.633], [0.396, 8.59, 7.463], [4.088, 7.032, 8.157], [5.14, 9.681, 6.628], [4.251, 5.845, 7.07], [6.019, 9.204, 14.929], [4.059, 2.801, 13.795], [9.779, 2.723, 14.203], [0.159, 7.342, 9.624], [6.195, 4.095, 16.377], [7.866, 5.01, 7.358], [4.957, 4.532, 6.432], [5.914, 10.472, 7.83], [8.039, 0.088, 9.329], [1.022, 4.642, 8.321], [4.654, 8.32, 7.368], [3.558, 5.379, 12.99], [6.501, 8.694, 9.902], [7.579, 8.41, 7.659], [7.849, 2.363, 8.098], [8.804, 6.614, 15.946], [9.134, 9.117, 5.586], [6.908, 10.736, 12.543], [1.551, 3.405, 7.409], [6.985, 4.238, 9.718], [1.189, 8.236, 8.811], [3.799, 4.75, 16.279], [10.376, 7.016, 11.192], [6.869, 6.306, 11.232], [7.139, 3.821, 8.178], [1.405, 7.197, 11.814], [9.204, 5.132, 5.215], [9.719, 3.932, 10.834], [6.347, 9.361, 5.553], [3.873, 10.435, 5.955], [2.133, 4.61, 9.53], [4.182, 3.941, 12.65], [7.524, 7.031, 5.472], [4.799, 6.815, 9.62], [10.192, 1.065, 8.467], [2.306, 0.413, 6.097], [1.797, 1.832, 9.966], [7.704, 5.474, 5.81], [7.001, 9.549, 8.653], [0.225, 5.644, 5.603], [2.143, 3.384, 5.867], [7.676, 8.526, 6.033], [5.615, 3.677, 7.648], [6.231, 4.824, 5.403], [2.024, 1.841, 5.364], [5.495, 8.216, 12.147], [8.581, 10.251, 14.785], [0.423, 7.21, 5.147], [0.58, 5.734, 7.196], [1.295, 9.807, 5.431], [1.266, 4.502, 5.038], [0.193, 8.676, 5.872], [5.817, 7.496, 10.748], [6.948, 4.674, 11.27], [8.778, 1.51, 9.123], [8.278, 3.963, 11.896], [1.994, 3.338, 10.584], [8.621, 5.104, 15.489], [4.868, 8.111, 15.376], [9.484, 7.43, 21.872], [1.966, 3.006, 15.652], [7.735, 10.183, 23.645], [5.987, 8.894, 23.266], [9.977, 4.363, 17.617], [2.489, 4.91, 21.682], [2.395, 8.836, 18.958], [4.239, 2.5, 23.704], [7.757, 0.906, 20.017], [7.67, 9.838, 17.981], [4.37, 3.621, 19.313], [9.491, 3.651, 23.27], [0.736, 1.066, 22.171], [5.993, 4.902, 21.685], [0.74, 2.5, 23.699], [1.634, 8.533, 16.423], [1.097, 3.615, 19.543], [8.328, 1.839, 16.666], [9.485, 8.895, 23.264], [10.323, 9.135, 15.533], [4.232, 10.184, 23.64], [7.736, 7.742, 23.692], [4.231, 1.012, 20.056], [10.199, 7.059, 16.723], [2.829, 1.85, 17.773], [4.424, 6.287, 20.117], [7.736, 6.311, 22.165], [8.164, 3.742, 16.942], [7.528, 6.308, 20.017], [10.493, 9.831, 17.651], [7.518, 7.87, 18.782], [5.598, 0.967, 17.502], [0.716, 7.826, 18.391], [4.234, 7.744, 23.691], [4.236, 4.94, 23.637], [2.762, 2.503, 19.636], [9.52, 10.476, 19.436], [0.732, 10.185, 23.636], [4.235, 6.313, 22.165], [7.149, 10.82, 16.256], [7.699, 3.975, 18.907], [7.741, 2.498, 23.706], [4.237, 1.066, 22.178], [0.738, 4.941, 23.633], [3.92, 7.54, 18.675], [5.99, 10.153, 21.687], [2.487, 7.433, 21.868], [5.991, 3.648, 23.272], [2.489, 2.18, 21.883], [6.231, 1.497, 14.795], [5.986, 7.426, 21.875], [0.308, 6.28, 19.763], [2.484, 10.156, 21.682], [9.489, 4.905, 21.682], [2.49, 3.652, 23.268], [5.99, 2.177, 21.89], [5.941, 10.715, 19.368], [5.73, 4.052, 12.132], [9.487, 2.181, 21.886], [7.738, 1.063, 22.178], [0.89, 8.484, 13.939], [9.368, 8.443, 19.399], [5.411, 6.068, 17.921], [2.486, 8.896, 23.261], [2.303, 6.442, 17.961], [5.874, 4.86, 19.612], [0.736, 6.315, 22.16], [7.741, 4.939, 23.64], [9.481, 10.156, 21.685], [9.907, 4.558, 19.625], [2.331, 6.844, 13.607], [0.737, 7.745, 23.687], [0.968, 9.644, 12.157], [9.813, 5.558, 11.26], [3.679, 8.186, 14.279], [5.5, 6.594, 15.336], [5.657, 8.717, 19.219], [0.644, 0.946, 19.977], [3.677, 0.571, 15.29], [4.402, 2.531, 16.136], [4.745, 10.822, 13.518], [2.387, 10.329, 17.051], [2.628, 0.363, 12.68], [8.787, 7.71, 14.76], [1.524, 4.857, 16.691], [1.32, 2.038, 13.983], [7.584, 8.676, 13.14], [8.288, 1.704, 13.294], [1.348, 5.732, 14.803], [3.353, 3.275, 11.404], [9.117, 2.306, 10.484], [7.695, 6.973, 17.079], [0.879, 0.361, 15.277], [9.468, 8.212, 11.829], [4.33, 8.471, 16.854]]}, "notes_on_the_results": {"known_limit": "Where our DFT code holds a lanthanide's 4f shell in the core, it uses pslibrary's PAW files with an added f projector. That projector was set by agreement with VASP, so a repeat in VASP isn't wholly independent. "}, "run_times": ["melt and quench of 2 cells with the learned potential PET-MAD, 64 runs (167 atoms): 2,269 to 6,037 s each on 4 vCPUs (AMD EPYC, Intel Xeon).", "r²SCAN relaxation in our DFT code, 127 runs (167 atoms): 453 to 4,989 s each on 16 vCPUs (AMD EPYC, Intel Xeon).", "HSE06 single point in our DFT code, 4 runs (167 atoms): 740 to 1,771 s each on 16 vCPUs (Intel Xeon).", "r²SCAN relaxation in our DFT code, with no result as it passed its time limit: 21,604 s on 16 vCPUs (Intel Xeon)."]}